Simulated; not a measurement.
{"film": "amorphous SiOₓ with x = 1.75", "guest": "Co", "charge": "+1", "method": "Plane-wave PAW DFT in our DFT code, at Γ, in fixed periodic cells with one added atom of the guest. Many starts were proposed by a learned potential, and r²SCAN found every structure here, with a cutoff of 330 eV, coarse grids and a held total spin. Energies are single points at those structures, with a free spin and the program's search for lower electronic states, in r²SCAN, r²SCAN+rVV10 and PBEsol at 570 eV, and in HSE06 and DD-PBE0 at 510 eV. (The cutoffs are smooth, and the program's warnings quote their upper ends, 10% higher.) Another method may prefer another site, spin or path than r²SCAN's. DD-PBE0 is PBE0 with 1/ε∞ of exact exchange, here 0.43. A full shell with a wide gap was tested for a magnetic state only in r²SCAN. There is no spin–orbit coupling, and no thermal or zero-point term. A cell's highest filled and lowest empty Kohn–Sham levels are given where they lie at the guest, shifted for its images, which can put them outside the gap.", "cells": "The film is modelled by 5 periodic cells, with no surface, which were chosen from 12 for a low energy and a wide gap. Each was built from chosen groups, with no dangling bond, by Wooten, Winer and Weaire's bond switching on our own rough springs, at a chosen 2.2 g/cm³, so its chemistry is assumed, and a deposited film has more defects. The learned potential PET-MAD-S 1.6 then relaxed each, with or without a brief anneal, and kept whichever of 30 or more local disturbances lowered it, and r²SCAN+rVV10 relaxed it to zero stress. This record uses 2 of them.", "check_against_measurements": "This film and charge haven't been checked. In the method's main check, which it missed, singly charged ions' barriers in SiO₂ and As₂Se₃ were about a quarter too low. Six looser comparisons were from 56% too low to 31% too high, and four disputed or doubtful measurements were missed by factors of 2 to 9.", "known_errors": "Cells' barriers scatter by a median 21% of their mean. A missed chain leaves a barrier too high, and a missed site too low. Searched twice as hard from another seed, 11 barriers under 2.8 eV moved by a mean of 7% (37% at worst). Higher ones are usually too high: 11 moved by a mean of 12% (39% at worst), mostly downwards. The RPA, at r²SCAN's structures, differed from 113 full shells' barriers by a mean of 4%, and VASP's r²SCAN from 14 barriers by 1%. In cells four times as large, 9 barriers at charge +1 moved by a mean of 1.4%, and 3 other saddles weren't found again. Real films have rarer and deeper traps, and other defects, than a few small cells do.", "film_alone": {"atoms_in_a_cell": {"Si": 40, "O": 70}, "density_g_per_cm3": 2.28, "r²SCAN_permittivity_at_Γ_as_a_median_of_three_cells": {"static": 4.16, "optical": 2.35}, "gap_at_Γ_eV": {"r²SCAN": 4.88, "r²SCAN+rVV10": 4.83, "PBEsol": 4.38, "HSE06": 5.78, "DD-PBE0": 8.06}}, "definitions": "A cell's barrier is the highest top on the lowest chain of hops found that takes the guest from its lowest site to a site at least 10 Å away, and counts from the lowest site. The search, in r²SCAN, pulled the guest from the low sites in many directions, ran elastic bands between some of them, converged the saddles that mattered, and relaxed to both sides of each. The other methods were run only at the first site and r²SCAN's one or two highest tops, so they can miss their own highest. It's that atom's own barrier, with no field and no other defect. The charge is the whole cell's, and the barrier has no correction for its images. The film's strain energy is that of its atoms as they stand, with the guest taken away, over the untouched film. Its lasting change compares the last site with the first, each emptied and relaxed. Two of the film's atoms count as bonded up to 0.33 Å over their covalent radii's sum, unless both are Si, Ge, B or P and they share two or more N, O or C neighbours. A bond is listed as broken or made only if their distance also changes by over 0.5 Å, and a metal's contacts with metals, Si or Ge aren't listed.", "this_charge's_mean_energy_over_the_stablest_at_mid-gap_eV": {"r²SCAN": 0.17, "HSE06": 0.0}, "mean_barrier_eV": {"r²SCAN": 0.8, "r²SCAN+rVV10": 0.82, "PBEsol": 0.81, "HSE06": 0.77, "DD-PBE0": 0.8}, "methods_spread_percent_of_r²SCAN's": 6, "methods_agree_on_the_cells'_order": false, "rates": {"about": "log₁₀ of the rate a second of such a move, from each method's mean barrier, with an assumed prefactor of 10¹³ a second, no field, and the film and the charge unchanged. An error of 0.2 eV is 1.5 powers of ten at 400 °C.", "100 °C": {"r²SCAN": 2.2, "r²SCAN+rVV10": 1.9, "PBEsol": 2.1, "HSE06": 2.6, "DD-PBE0": 2.2, "r²SCAN's_slowest_and_fastest_cells": [1.9, 2.5]}, "400 °C": {"r²SCAN": 7.0, "r²SCAN+rVV10": 6.9, "PBEsol": 6.9, "HSE06": 7.2, "DD-PBE0": 7.0, "r²SCAN's_slowest_and_fastest_cells": [6.8, 7.2]}}, "by_cell": {"cell 1": {"search": "201 pulls and 17 bands met 70 sites and 13 converged saddles, in 5,468 force calls, of which the last 3,848 gained little or nothing.", "barrier_eV": {"r²SCAN": 0.82, "r²SCAN+rVV10": 0.85, "PBEsol": 0.7, "HSE06": 0.73, "DD-PBE0": 0.68}, "r²SCAN": {"lowest_site": {"film's_bonds_changed": "none", "neighbours_Å": "O 2.03, O 2.17, O 2.27, O 2.35", "cell's_moment_μB": 2.0, "guest's_Hirshfeld_moment_μB": 1.94, "highest_filled_level": {"over_the_film's_valence_edge_eV": 1.27, "share_on_the_guest": 0.88}, "film's_strain_energy_eV": 0.57, "atoms_within_3.6_Å_of_the_guest_xyz": "O -1.12 1.52 0.74; O 0.12 -2.16 0.22; O 2.26 -0.11 -0.13; O -0.34 -1.19 -1.99; O -2.85 0.42 -0.82; Si -0.08 -2.67 -1.35; Si -2.37 1.90 -0.33; Si -0.45 2.62 1.86; Si 2.98 0.37 1.28; Si 0.04 -2.80 1.73; O -0.78 -1.83 2.73; O -1.66 2.73 -1.52; O -0.81 1.03 -3.32; Si 3.26 -0.11 -1.49; Si -0.50 -0.54 -3.51"}, "highest_top": {"distance_from_the_lowest_site_Å": 8.6, "film's_bonds_changed_since_then": "none", "neighbours_Å": "O 2.04, O 2.13, O 2.14, O 2.33, Si 2.38, O 2.42", "cell's_moment_μB": 2.0, "guest's_Hirshfeld_moment_μB": 1.88, "highest_filled_level": {"over_the_film's_valence_edge_eV": 1.42, "share_on_the_guest": 0.92}, "lowest_empty_level": {"over_the_film's_valence_edge_eV": 3.96, "share_on_the_guest": 0.6}, "film's_strain_energy_eV": 0.58, "atoms_within_3.6_Å_of_the_guest_xyz": "O -2.03 0.16 -0.12; O 2.10 -0.36 -0.02; O -0.54 -0.41 -2.03; O 1.12 1.64 1.20; Si 1.83 0.18 1.51; O 0.74 -0.86 2.14; Si -2.01 0.27 -1.76; O 1.18 2.51 -1.26; Si -0.05 -1.98 -2.35; O 1.35 -2.26 -1.59; Si 1.12 3.01 0.27; Si 2.64 -1.71 -0.77; Si -3.16 -0.30 0.99; O -1.14 -2.93 -1.64; O -2.14 1.81 -2.20; O -2.64 0.32 2.38"}, "hops": [{"top_eV": 0.64, "neighbours_at_the_top_Å": "O 2.06, O 2.17, O 2.28", "next_site_eV": 0.22, "neighbours_there_Å": "O 2.04, O 2.09, O 2.20, O 2.52", "guest_moves_Å": 4.0, "film's_largest_move_Å": 0.3, "lesser_sites_passed": 2}, {"top_eV": 0.66, "top_is": "a site with next to no barrier beside it", "neighbours_at_the_top_Å": "O 1.96, O 2.03, O 2.11, O 2.42", "next_site_eV": 0.57, "neighbours_there_Å": "O 2.11, O 2.12, O 2.18, O 2.20, O 2.26", "guest_moves_Å": 4.3, "film's_largest_move_Å": 0.2, "lesser_sites_passed": 3}, {"top_eV": 0.82, "neighbours_at_the_top_Å": "O 2.04, O 2.13, O 2.14, O 2.33, Si 2.38, O 2.42", "next_site_eV": 0.72, "neighbours_there_Å": "O 2.02, O 2.13, O 2.16, O 2.21", "guest_moves_Å": 1.5, "film's_largest_move_Å": 0.2}, {"top_eV": 0.81, "neighbours_at_the_top_Å": "O 2.00, O 2.01, O 2.41", "next_site_eV": 0.68, "neighbours_there_Å": "O 2.12, O 2.19, O 2.29", "guest_moves_Å": 1.2, "film's_largest_move_Å": 0.3}, {"top_eV": 0.79, "neighbours_at_the_top_Å": "O 2.06, O 2.13, O 2.36", "next_site_eV": 0.73, "neighbours_there_Å": "O 2.09, O 2.13, O 2.19, O 2.35", "guest_moves_Å": 1.4, "film's_largest_move_Å": 0.2}], "film's_bonds_changed_at_the_end": "none", "lasting_change_in_the_film_eV": 0.0}}, "cell 2": {"search": "256 pulls and 31 bands met 68 sites and 18 converged saddles, in 6,864 force calls, of which the last 4,040 gained little or nothing.", "barrier_eV": {"r²SCAN": 0.78, "r²SCAN+rVV10": 0.78, "PBEsol": 0.92, "HSE06": 0.81, "DD-PBE0": 0.92}, "r²SCAN": {"lowest_site": {"film's_bonds_changed": "none", "neighbours_Å": "O 2.00, O 2.08, O 2.21, O 2.29, O 2.37", "cell's_moment_μB": 2.0, "guest's_Hirshfeld_moment_μB": 1.89, "highest_filled_level": {"over_the_film's_valence_edge_eV": 1.33, "share_on_the_guest": 0.89}, "lowest_empty_level": {"over_the_film's_valence_edge_eV": 3.5, "share_on_the_guest": 0.54}, "film's_strain_energy_eV": 0.48, "atoms_within_3.6_Å_of_the_guest_xyz": "O 0.44 -1.48 -1.28; O 0.38 2.00 0.46; O -1.91 0.11 1.10; O 0.25 -1.03 2.03; O -1.17 1.46 -1.45; Si -1.39 -1.21 1.96; Si -0.94 2.61 -0.34; Si -1.00 -2.10 -1.85; Si 2.09 -1.59 -1.55; O -1.76 -0.83 -2.54; Si -1.52 0.74 -2.87; O 1.91 1.59 -2.26; Si 1.60 2.67 1.32; O -1.76 -2.84 -0.63; Si -2.52 1.52 1.72; O 2.03 1.59 2.40; O -2.21 2.67 0.63; O 2.66 -2.32 -0.25"}, "highest_top": {"distance_from_the_lowest_site_Å": 2.0, "film's_bonds_changed_since_then": "none", "neighbours_Å": "O 1.96, O 2.00, O 2.11, O 2.36", "cell's_moment_μB": 2.0, "guest's_Hirshfeld_moment_μB": 1.87, "highest_filled_level": {"over_the_film's_valence_edge_eV": 0.79, "share_on_the_guest": 0.84}, "lowest_empty_level": {"over_the_film's_valence_edge_eV": 3.0, "share_on_the_guest": 0.7}, "film's_strain_energy_eV": 0.69, "atoms_within_3.6_Å_of_the_guest_xyz": "O -0.56 0.86 1.67; O -0.28 0.23 -1.97; O 1.88 -0.42 -0.87; O 1.50 -0.72 1.67; Si 1.37 0.26 -2.29; Si -2.21 0.64 1.41; Si 0.57 0.14 2.70; Si 2.69 -0.62 0.54; O -2.52 -1.00 -1.25; Si -2.66 -1.37 0.34; Si -1.76 -0.30 -2.50; O -1.80 -2.64 0.89; O -2.79 1.86 0.52"}, "hops": [{"top_eV": 0.78, "neighbours_at_the_top_Å": "O 1.96, O 2.00, O 2.11, O 2.36", "next_site_eV": 0.37, "neighbours_there_Å": "O 2.14, O 2.18, O 2.26, O 2.36", "guest_moves_Å": 3.9, "film's_largest_move_Å": 0.3, "lesser_sites_passed": 3}, {"top_eV": 0.55, "neighbours_at_the_top_Å": "O 2.16, O 2.21, O 2.47", "next_site_eV": 0.14, "neighbours_there_Å": "O 1.97, O 2.02, O 2.31", "guest_moves_Å": 3.1, "film's_largest_move_Å": 0.3, "lesser_sites_passed": 1}, {"top_eV": 0.62, "neighbours_at_the_top_Å": "O 2.06, O 2.18", "next_site_eV": 0.25, "neighbours_there_Å": "O 2.01, O 2.06, O 2.28", "guest_moves_Å": 3.1, "film's_largest_move_Å": 0.3, "lesser_sites_passed": 1}, {"top_eV": 0.69, "neighbours_at_the_top_Å": "O 2.25, O 2.25", "next_site_eV": 0.26, "neighbours_there_Å": "O 2.01, O 2.11, O 2.22", "guest_moves_Å": 2.4, "film's_largest_move_Å": 0.2}, {"top_eV": 0.63, "neighbours_at_the_top_Å": "O 2.22, O 2.36, O 2.40", "next_site_eV": 0.32, "neighbours_there_Å": "O 2.00, O 2.03", "guest_moves_Å": 3.4, "film's_largest_move_Å": 0.3, "lesser_sites_passed": 1}, {"top_eV": 0.68, "neighbours_at_the_top_Å": "O 2.16, O 2.21", "next_site_eV": 0.57, "neighbours_there_Å": "O 2.16, O 2.24, O 2.27, O 2.48", "guest_moves_Å": 2.0, "film's_largest_move_Å": 0.4}], "film's_bonds_changed_at_the_end": "none", "lasting_change_in_the_film_eV": 0.0}}}, "run_times": ["further relaxations at one charge, in r²SCAN at the searches' cutoff, in our DFT code, 2 runs (111 atoms): 148 to 172 s each on one H100.", "a stretch of the search for hops, in r²SCAN at the searches' cutoff, in our DFT code, 2 runs (111 atoms): 2,007 to 2,692 s each on one H100.", "bands that could complete a lower chain, in r²SCAN at the searches' cutoff, in our DFT code, 2 runs (111 atoms): 111 to 147 s each on one H100.", "single points in r²SCAN, with the search for lower states, in our DFT code, 6 runs (110 to 111 atoms): 120 to 809 s each on 8 vCPUs (AMD EPYC 9755).", "single points in r²SCAN, then r²SCAN+rVV10, then PBEsol, with the search for lower states, in our DFT code, 6 runs (111 atoms): 237 to 568 s each on 8 vCPUs (AMD EPYC 9755).", "single points in HSE06, then DD-PBE0, with the search for lower states, in our DFT code, 4 runs (111 atoms): 1,155 to 1,626 s each on 16 vCPUs (AMD EPYC 9755, Intel Xeon 6975P-C).", "relaxations of the film with the guest taken out, in r²SCAN at the searches' cutoff, in our DFT code, 2 runs (110 atoms): 144 to 163 s each on 4 vCPUs (AMD EPYC 9755).", "single points in HSE06, then DD-PBE0, with the search for lower states, in our DFT code, 2 runs (111 atoms): 52 to 61 s each on one H100."]}